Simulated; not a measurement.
{"formula": "NpCl4", "space_group": "I4_1/amd", "property": "electronic permittivity and Born charges", "method": {"name": "HSE06 perturbation theory, with the ions held, on the structure from r²SCAN+rVV10, in its magnetic order and averaged over that order's domains", "program": "dft", "known_error": "In our tests of HSE06 on 15 magnetic insulators, beside four in which it gave no value or didn't finish, the electronic permittivity was typically 6% from the measured one, and no crystal's mean error was much over 10%, except in two compounds of Eu, whose values were 20 and 51% too high."}, "notes": ["The indices and the reflectance, at normal incidence, hold well below the gap and above the vibrations, and the polarisability is by Clausius and Mossotti's relation. A single permittivity is a mean over directions, and the single index and the reflectance follow from the mean electronic permittivity. The principal indices are listed lowest first, and the birefringence is their spread.", "Tensors have x along a and y in the plane of a and b, and a Born tensor is that of the atom at its site's listed position, with a row for each direction of the field.", "The structure's stability wasn't tested in HSE06.", "The values leave out spin–orbit coupling.", "The remaining notes are on the crystal's structure and ground state.", "A partly filled 5f shell has several states in r²SCAN, and a calculation can end in one that is up to 0.1 eV per atom above the lowest, with another gap and another ranking of the magnetic orders.", "The ground state's moments on neptunium are the spins alone, without the orbital moments that spin–orbit coupling brings. The real moments on neptunium, and their order, may be quite different, or they may vanish.", "r²SCAN puts the filled 5f levels of neptunium too high and the empty ones too low, so the real gap may be much wider than r²SCAN's, as it was by 1.5 to 2 eV in our tests of three dioxides.", "r²SCAN+rVV10 can choose the wrong magnetic order, or give one to a crystal that really has none."], "caution": "Some of these results are doubtful; see the notes after them.", "structure": {"origin_choice": 2, "cell": {"a": 8.283, "c": 7.454}, "sites": [["Np", "4a", 0, 0.75, 0.125], ["Cl", "16h", 0, 0.0622, 0.1974]], "relaxed_in": "r²SCAN+rVV10", "starting_structure": "a measured one from the Crystallography Open Database"}, "values": {"electronic_permittivity": 4.12, "refractive_index": 2.03, "principal_refractive_indices": [1.911, 2.085, 2.085], "birefringence": 0.174, "reflectance_below_the_gap": 0.115, "electronic_polarisability_Å3_per_formula_unit": 15.6, "electronic_permittivity_tensor": [[4.35, 0, 0], [0, 4.35, 0], [0, 0, 3.65]], "born_charges_e": [{"site": "Np", "mean": 5.37, "tensor": [[6.1, 0, 0], [0, 6.1, 0], [0, 0, 3.9]]}, {"site": "Cl", "mean": -1.34, "tensor": [[-0.45, 0, 0], [0, -2.61, 0.48], [0, 0.52, -0.97]]}]}, "ground_state": {"method": "r²SCAN+rVV10", "program": "dft", "energy_above_hull_meV_per_atom": 0, "magnetic_order": "ferromagnetic", "kind_of_order_is_decided_in_this_method": false}, "notes_on_the_results": {"notes": ["Where the gap without exact exchange is narrow or closed, as it is here, HSE06's electronic permittivity can be far off.", "The remaining notes are on the crystal's structure and ground state.", "A distortion to a lower symmetry strains the crystal by up to 0.3% and shifts atoms by up to 0.07 Å, which is averaged out in the structure that is given."]}, "run_times": {"this_property": ["HSE06 single point (10 atoms, 32 k-points, spin-polarised): 3.4 min on 16 vCPUs (AMD EPYC).", "HSE06 DFPT permittivity and Born charges with their ground state, with its SCF unconverged (10 atoms, 32 k-points, spin-polarised): 27 s on 32 vCPUs (AMD EPYC).", "HSE06 DFPT permittivity and Born charges with their ground state (10 atoms, 32 k-points, spin-polarised): 60 min on 32 vCPUs (AMD EPYC).", "Together these used 33 vCPU-hours."]}}